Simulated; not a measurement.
{"material": "amorphous Ta₀.₈Zr₀.₂O₂.₄ on Ga₂AsP", "family": "amorphous insulators on silicon, germanium and other cubic channels", "design": {"channel": "Ga2AsP", "host": "Ta", "guest": "Zr", "share": 0.2, "nitrogen": 0}, "what": "one periodic stack of amorphous Ta₀.₈Zr₀.₂O₂.₄ and Ga₂AsP(001), with two interfaces", "formula": "Ga48Ta28Zr7As20O96P20", "method": "A stack is periodic, with two abrupt interfaces on Ga₂AsP(001), and has no native oxide, interlayer, hydrogen or fixed charge. Both of the channel's faces end in Ga. The insulator has just enough extra anions to take the electrons of the faces' cut bonds. The channel is an unstrained, ordered cell of eight atoms, and not a random alloy. The insulator was melted and quenched between the faces by the learned potential PET-MAD, with every mass set to 25 u, under restraints that keep the channel whole, its back bonds free of anions, the anions apart and the film unpolarised. Then r²SCAN relaxed it for up to about eight steps at one k-point, with the channel's inner planes held, and lined up the two sides by the potentials at their atoms. The insulator's edges are medians over 6 cells of the glass alone, which PET-MAD quenched and r²SCAN relaxed. They are from PBE0 with 1/ε∞ of exact exchange, in one snapshot of PET-MAD's zero-point and 300 K vibrations. The channel's edges are HSE06's at r²SCAN's lattice, with the valence edge raised as spin–orbit coupling raises r²SCAN's. The code is our DFT code, but for the channel's lattice and spin–orbit shift and the glass's ε∞, which are VASP's.", "check_against_measurements": {"summary": "This method failed its check, against internal photoemission from one group on 12 channels and photoemission from seven groups on silicon. Between channels, a change in the insulator's conduction edge over the channel's valence edge was 0.68 eV off (root mean square), where 0.5 was allowed and predicting no change gives 0.70. A change of insulator was 0.69 eV off for electrons, against 0.64, and 0.87 for holes, against 0.92. Without silica, both were about twice as far off as predicting no change. Against internal photoemission, the conduction edges of insulators other than silica lay 0.5 eV too low on silicon, on average, and 0.5 eV too high on germanium. Barriers for holes were 0.7 eV too high on average, and Al₂O₃'s and HfO₂'s on silicon 0.9 to 2.3 eV too high. Nine of the alloy channels weren't compared, SiGe among them. The channel's gap, which the barrier for electrons subtracts, is unchecked, as are the density, the permittivity and the bonds.", "properties": {}}, "caveats": ["The potential feels no long-range field, and it sets where the ions near the interface end up, and so the interface's dipole. Melting eight pairs again in r²SCAN moved their mean barriers by up to 0.7 eV, and the standard errors leave that out.", "A stack has a gap if r²SCAN gives it over 0.3 eV at its one k-point. The others are averaged in, and the mean is unsound if they are the majority.", "By our own rule, a cell is partly crystallised if its cations' strongest Bragg peak is over half a perfect crystal's. Glassy ones have 0.15 to 0.4 of it, and some lie between.", "The hybrid's gaps of these glasses can miss those of real films by about 2 eV either way. Silica's is 9.9 eV against a measured 8.9 (Afanas'ev and Stesmans, 2000)."], "this_stack": {"electron_barrier_ev": 0.603, "hole_barrier_ev": 3.145, "r2scan_gap_at_one_k_point_ev": 1.881}, "mean_of_all_stacks": {"electron_barrier_ev": 0.809, "hole_barrier_ev": 2.939, "percent_with_a_gap": 100.0}, "partly_crystallised": false, "strongest_bragg_peak_of_the_cations": 0.24, "mean_atom_of_the_channel_faces": {"bonds_to_insulator_anions": 2.0, "bonds_to_insulator_cations": 0.0, "bonds_along_the_face": 0.0, "share_with_under_four_bonds": 0.0}, "largest_force_left_ev_angstrom": 0.053, "quench_ps": 13.8, "structure_from_learned_potential": {"lattice_angstrom": [[11.115, 0.0, 0.0], [0.0, 11.115, 0.0], [0.0, 0.0, 31.653]], "sites_fractional": [["Ga", 0.0224, 0.0171, 0.4443], ["Ga", 0.2135, 0.2512, 0.4465], ["Ga", 0.0188, 0.501, 0.4394], ["Ga", 0.2411, 0.7144, 0.4426], ["Ga", 0.5252, 0.0189, 0.4432], ["Ga", 0.732, 0.2388, 0.4405], ["Ga", 0.5307, 0.5264, 0.4308], ["Ga", 0.7176, 0.7424, 0.4413], ["P", 0.1236, 0.3729, 0.3933], ["As", 0.3725, 0.1364, 0.4042], ["P", 0.1306, 0.871, 0.4036], ["As", 0.3797, 0.6335, 0.3903], ["P", 0.6331, 0.3746, 0.3944], ["As", 0.8791, 0.1246, 0.3989], ["P", 0.6258, 0.8837, 0.3953], ["As", 0.8776, 0.6316, 0.4009], ["Ga", 0.003, 0.2489, 0.3512], ["Ga", 0.2529, 0.0032, 0.3563], ["Ga", 0.0051, 0.7517, 0.3543], ["Ga", 0.2479, 0.5008, 0.351], ["Ga", 0.5012, 0.2507, 0.3535], ["Ga", 0.7497, 0.0019, 0.3521], ["Ga", 0.5091, 0.7604, 0.3501], ["Ga", 0.7553, 0.5046, 0.3528], ["P", 0.125, 0.125, 0.3073], ["As", 0.375, 0.375, 0.3073], ["P", 0.125, 0.625, 0.3073], ["As", 0.375, 0.875, 0.3073], ["P", 0.625, 0.125, 0.3073], ["As", 0.875, 0.375, 0.3073], ["P", 0.625, 0.625, 0.3073], ["As", 0.875, 0.875, 0.3073], ["Ga", 0.0044, 0.0, 0.2634], ["Ga", 0.2456, 0.25, 0.2634], ["Ga", 0.0044, 0.5, 0.2634], ["Ga", 0.2456, 0.75, 0.2634], ["Ga", 0.5044, 0.0, 0.2634], ["Ga", 0.7456, 0.25, 0.2634], ["Ga", 0.5044, 0.5, 0.2634], ["Ga", 0.7456, 0.75, 0.2634], ["P", 0.125, 0.375, 0.2195], ["As", 0.375, 0.125, 0.2195], ["P", 0.125, 0.875, 0.2195], ["As", 0.375, 0.625, 0.2195], ["P", 0.625, 0.375, 0.2195], ["As", 0.875, 0.125, 0.2195], ["P", 0.625, 0.875, 0.2195], ["As", 0.875, 0.625, 0.2195], ["Ga", 0.0044, 0.25, 0.1756], ["Ga", 0.2456, 0.0, 0.1756], ["Ga", 0.0044, 0.75, 0.1756], ["Ga", 0.2456, 0.5, 0.1756], ["Ga", 0.5044, 0.25, 0.1756], ["Ga", 0.7456, 0.0, 0.1756], ["Ga", 0.5044, 0.75, 0.1756], ["Ga", 0.7456, 0.5, 0.1756], ["P", 0.125, 0.125, 0.1317], ["As", 0.375, 0.375, 0.1317], ["P", 0.125, 0.625, 0.1317], ["As", 0.375, 0.875, 0.1317], ["P", 0.625, 0.125, 0.1317], ["As", 0.875, 0.375, 0.1317], ["P", 0.625, 0.625, 0.1317], ["As", 0.875, 0.875, 0.1317], ["Ga", 0.9954, 0.0115, 0.0877], ["Ga", 0.2414, 0.2514, 0.0865], ["Ga", 0.006, 0.5036, 0.0851], ["Ga", 0.2375, 0.7562, 0.0898], ["Ga", 0.5067, 0.0033, 0.0854], ["Ga", 0.7449, 0.2481, 0.089], ["Ga", 0.5024, 0.5076, 0.0908], ["Ga", 0.7459, 0.7507, 0.0838], ["P", 0.1244, 0.3745, 0.039], ["As", 0.3834, 0.14, 0.0431], ["P", 0.1236, 0.8902, 0.048], ["As", 0.3692, 0.6316, 0.0491], ["P", 0.6348, 0.3904, 0.0519], ["As", 0.8607, 0.1259, 0.04], ["P", 0.6219, 0.8786, 0.0365], ["As", 0.8923, 0.6412, 0.0392], ["Ga", 0.9666, 0.2733, 0.9979], ["Ga", 0.2579, 0.9992, 0.0055], ["Ga", 0.0006, 0.8061, 0.9953], ["Ga", 0.2721, 0.4936, 0.0016], ["Ga", 0.4959, 0.3027, 0.0074], ["Ga", 0.7618, 0.9821, 0.988], ["Ga", 0.4637, 0.7727, 0.0016], ["Ga", 0.7644, 0.4962, 0.0057], ["O", 0.1715, 0.7932, 0.5859], ["Zr", 0.3541, 0.8671, 0.5245], ["Ta", 0.312, 0.4322, 0.5969], ["O", 0.4635, 0.9186, 0.4825], ["Ta", 0.85, 0.8826, 0.5337], ["Ta", 0.0198, 0.7426, 0.7973], ["O", 0.759, 0.2955, 0.5733], ["O", 0.5103, 0.1689, 0.7591], ["O", 0.0818, 0.7943, 0.7391], ["Ta", 0.5263, 0.5441, 0.9307], ["O", 0.4925, 0.1676, 0.5299], ["O", 0.6357, 0.1248, 0.4676], ["O", 0.1132, 0.8011, 0.9512], ["O", 0.1643, 0.4426, 0.6332], ["O", 0.0394, 0.3283, 0.7096], ["O", 0.8175, 0.0484, 0.8396], ["O", 0.2191, 0.9703, 0.5146], ["O", 0.2298, 0.6718, 0.8828], ["O", 0.1507, 0.304, 0.7875], ["Ta", 0.6547, 0.1946, 0.9176], ["Ta", 0.2011, 0.5088, 0.8987], ["O", 0.0371, 0.5127, 0.8729], ["Zr", 0.8911, 0.4474, 0.7183], ["Ta", 0.661, 0.1774, 0.5348], ["O", 0.4694, 0.355, 0.8166], ["O", 0.1921, 0.525, 0.5588], ["O", 0.3131, 0.6986, 0.4979], ["O", 0.6996, 0.7754, 0.7711], ["O", 0.5939, 0.1702, 0.5967], ["O", 0.7607, 0.2879, 0.4973], ["O", 0.987, 0.2963, 0.8519], ["O", 0.3156, 0.532, 0.7066], ["O", 0.6023, 0.9712, 0.8044], ["O", 0.185, 0.0842, 0.9645], ["Ta", 0.4303, 0.3244, 0.8731], ["O", 0.8016, 0.1062, 0.6377], ["Ta", 0.7371, 0.6076, 0.8489], ["O", 0.7103, 0.2602, 0.8021], ["O", 0.7691, 0.8586, 0.5897], ["O", 0.5933, 0.6224, 0.8847], ["Ta", 0.2016, 0.4192, 0.6905], ["O", 0.2227, 0.351, 0.493], ["O", 0.1277, 0.0752, 0.8656], ["O", 0.3657, 0.3598, 0.6577], ["Ta", 0.4251, 0.1253, 0.5879], ["O", 0.8874, 0.6548, 0.8205], ["O", 0.4177, 0.9602, 0.5748], ["Ta", 0.4797, 0.5032, 0.6754], ["O", 0.2508, 0.2662, 0.7166], ["O", 0.5699, 0.3802, 0.9064], ["O", 0.0073, 0.2384, 0.5478], ["O", 0.4347, 0.6906, 0.9478], ["O", 0.2334, 0.4173, 0.8481], ["O", 0.9375, 0.1756, 0.7738], ["O", 0.7905, 0.2607, 0.8868], ["O", 0.952, 0.747, 0.5414], ["Zr", 0.4298, 0.211, 0.699], ["O", 0.8687, 0.4002, 0.9733], ["Ta", 0.0755, 0.4351, 0.8162], ["O", 0.7406, 0.8736, 0.6786], ["O", 0.9768, 0.9704, 0.5871], ["O", 0.3689, 0.0619, 0.8241], ["O", 0.1913, 0.0514, 0.5954], ["Ta", 0.8366, 0.9468, 0.6337], ["Ta", 0.7544, 0.8975, 0.8156], ["O", 0.4032, 0.4723, 0.5474], ["O", 0.2879, 0.8953, 0.8885], ["O", 0.5242, 0.8937, 0.7298], ["Ta", 0.4584, 0.0151, 0.7755], ["O", 0.5309, 0.1747, 0.8789], ["O", 0.4094, 0.116, 0.6463], ["O", 0.4956, 0.3886, 0.7266], ["O", 0.3412, 0.8723, 0.979], ["Ta", 0.0054, 0.7029, 0.6911], ["O", 0.1521, 0.5803, 0.4634], ["Ta", 0.2635, 0.7715, 0.9305], ["O", 0.8333, 0.3535, 0.666], ["Ta", 0.0924, 0.1946, 0.7461], ["Ta", 0.8541, 0.2064, 0.8251], ["O", 0.3204, 0.2664, 0.5825], ["Ta", 0.1301, 0.9145, 0.6215], ["Zr", 0.9299, 0.3827, 0.9101], ["O", 0.1089, 0.1397, 0.4708], ["O", 0.1073, 0.0673, 0.7042], ["O", 0.4107, 0.4653, 0.4634], ["O", 0.6487, 0.5545, 0.9697], ["O", 0.3484, 0.0466, 0.7235], ["O", 0.9292, 0.4913, 0.5681], ["O", 0.8744, 0.8775, 0.9723], ["O", 0.0112, 0.6626, 0.634], ["O", 0.7341, 0.7899, 0.8583], ["O", 0.1076, 0.5922, 0.7932], ["Ta", 0.2267, 0.97, 0.837], ["O", 0.6023, 0.4204, 0.6452], ["O", 0.9352, 0.4229, 0.7808], ["Zr", 0.0901, 0.0759, 0.5378], ["O", 0.379, 0.4808, 0.9], ["O", 0.3088, 0.8882, 0.7783], ["O", 0.1141, 0.8317, 0.8321], ["O", 0.6544, 0.512, 0.8093], ["O", 0.9031, 0.8737, 0.7879], ["O", 0.9808, 0.8778, 0.6612], ["Zr", 0.1439, 0.1813, 0.9176], ["Ta", 0.6026, 0.3731, 0.7753], ["O", 0.7639, 0.825, 0.4897], ["O", 0.7235, 0.4259, 0.7378], ["O", 0.6231, 0.6255, 0.4609], ["O", 0.6125, 0.2094, 0.6817], ["O", 0.9509, 0.4224, 0.4844], ["O", 0.7523, 0.0413, 0.5396], ["O", 0.5652, 0.6449, 0.6974], ["O", 0.8072, 0.5103, 0.8879], ["O", 0.7075, 0.0461, 0.9371], ["O", 0.3094, 0.2374, 0.8994], ["O", 0.2201, 0.5861, 0.9563], ["O", 0.86, 0.647, 0.7097], ["Ta", 0.2933, 0.5015, 0.5016], ["O", 0.2144, 0.8722, 0.673], ["Zr", 0.0474, 0.6282, 0.5745], ["Ta", 0.7061, 0.2737, 0.6396], ["Ta", 0.21, 0.946, 0.7298], ["O", 0.4154, 0.4264, 0.9799], ["O", 0.1477, 0.0446, 0.78], ["O", 0.6035, 0.2369, 0.9707], ["O", 0.0729, 0.5516, 0.7053], ["Ta", 0.8969, 0.3566, 0.5351], ["O", 0.1188, 0.3772, 0.9291], ["Ta", 0.6409, 0.7868, 0.717], ["O", 0.4029, 0.5598, 0.6255], ["O", 0.9671, 0.9779, 0.5011], ["O", 0.9737, 0.2145, 0.9422]]}, "structure_after_r2scan": {"lattice_angstrom": [[11.115, 0.0, 0.0], [0.0, 11.115, 0.0], [0.0, 0.0, 31.653]], "sites_fractional": [["Ga", 0.0167, 0.0084, 0.4418], ["Ga", 0.2083, 0.2414, 0.4437], ["Ga", 0.0107, 0.49, 0.4376], ["Ga", 0.2315, 0.7041, 0.4412], ["Ga", 0.5164, 0.0086, 0.4411], ["Ga", 0.7235, 0.2321, 0.4383], ["Ga", 0.5235, 0.5198, 0.4293], ["Ga", 0.7127, 0.7326, 0.4382], ["P", 0.1202, 0.3672, 0.3916], ["As", 0.3683, 0.1306, 0.4027], ["P", 0.1268, 0.8642, 0.4023], ["As", 0.3746, 0.63, 0.3896], ["P", 0.628, 0.3698, 0.393], ["As", 0.8745, 0.1208, 0.3981], ["P", 0.6229, 0.8784, 0.3938], ["As", 0.8749, 0.6259, 0.3996], ["Ga", 0.9991, 0.2445, 0.3503], ["Ga", 0.2486, 0.9993, 0.3553], ["Ga", 0.0027, 0.7481, 0.3534], ["Ga", 0.2444, 0.4973, 0.3502], ["Ga", 0.4979, 0.2462, 0.3525], ["Ga", 0.7465, 0.9991, 0.3513], ["Ga", 0.5058, 0.7562, 0.3494], ["Ga", 0.751, 0.5012, 0.3521], ["P", 0.125, 0.125, 0.3073], ["As", 0.375, 0.375, 0.3073], ["P", 0.125, 0.625, 0.3073], ["As", 0.375, 0.875, 0.3073], ["P", 0.625, 0.125, 0.3073], ["As", 0.875, 0.375, 0.3073], ["P", 0.625, 0.625, 0.3073], ["As", 0.875, 0.875, 0.3073], ["Ga", 0.0044, 0.0, 0.2634], ["Ga", 0.2456, 0.25, 0.2634], ["Ga", 0.0044, 0.5, 0.2634], ["Ga", 0.2456, 0.75, 0.2634], ["Ga", 0.5044, 0.0, 0.2634], ["Ga", 0.7456, 0.25, 0.2634], ["Ga", 0.5044, 0.5, 0.2634], ["Ga", 0.7456, 0.75, 0.2634], ["P", 0.125, 0.375, 0.2195], ["As", 0.375, 0.125, 0.2195], ["P", 0.125, 0.875, 0.2195], ["As", 0.375, 0.625, 0.2195], ["P", 0.625, 0.375, 0.2195], ["As", 0.875, 0.125, 0.2195], ["P", 0.625, 0.875, 0.2195], ["As", 0.875, 0.625, 0.2195], ["Ga", 0.0044, 0.25, 0.1756], ["Ga", 0.2456, 0.0, 0.1756], ["Ga", 0.0044, 0.75, 0.1756], ["Ga", 0.2456, 0.5, 0.1756], ["Ga", 0.5044, 0.25, 0.1756], ["Ga", 0.7456, 0.0, 0.1756], ["Ga", 0.5044, 0.75, 0.1756], ["Ga", 0.7456, 0.5, 0.1756], ["P", 0.125, 0.125, 0.1317], ["As", 0.375, 0.375, 0.1317], ["P", 0.125, 0.625, 0.1317], ["As", 0.375, 0.875, 0.1317], ["P", 0.625, 0.125, 0.1317], ["As", 0.875, 0.375, 0.1317], ["P", 0.625, 0.625, 0.1317], ["As", 0.875, 0.875, 0.1317], ["Ga", 0.9992, 0.0084, 0.0875], ["Ga", 0.2436, 0.2474, 0.0863], ["Ga", 0.008, 0.5005, 0.085], ["Ga", 0.2413, 0.7519, 0.0896], ["Ga", 0.5081, 0.0004, 0.0857], ["Ga", 0.7478, 0.2447, 0.0889], ["Ga", 0.5044, 0.5055, 0.0906], ["Ga", 0.7472, 0.7469, 0.0843], ["P", 0.1257, 0.3689, 0.038], ["As", 0.3837, 0.1331, 0.0421], ["P", 0.1278, 0.8849, 0.0475], ["As", 0.3701, 0.6248, 0.0474], ["P", 0.6368, 0.3872, 0.0516], ["As", 0.8625, 0.1199, 0.0395], ["P", 0.6217, 0.8703, 0.037], ["As", 0.8913, 0.6344, 0.0388], ["Ga", 0.9689, 0.2665, 0.9968], ["Ga", 0.263, 0.9878, 0.0034], ["Ga", 0.0037, 0.7946, 0.9968], ["Ga", 0.2754, 0.4834, 0.0001], ["Ga", 0.5014, 0.2928, 0.0078], ["Ga", 0.7653, 0.9672, 0.9908], ["Ga", 0.4668, 0.7625, 0.9995], ["Ga", 0.7656, 0.4882, 0.0038], ["O", 0.1592, 0.7753, 0.5838], ["Zr", 0.3474, 0.8516, 0.5212], ["Ta", 0.3004, 0.4109, 0.5942], ["O", 0.4542, 0.9022, 0.4783], ["Ta", 0.8442, 0.8703, 0.5305], ["Ta", 0.0096, 0.7274, 0.7937], ["O", 0.7459, 0.2784, 0.5707], ["O", 0.5042, 0.1522, 0.7559], ["O", 0.0709, 0.7748, 0.7352], ["Ta", 0.5227, 0.5214, 0.9297], ["O", 0.4775, 0.1371, 0.5264], ["O", 0.626, 0.117, 0.4649], ["O", 0.1172, 0.7831, 0.9523], ["O", 0.1527, 0.4142, 0.6305], ["O", 0.0292, 0.3038, 0.7065], ["O", 0.8068, 0.0195, 0.8393], ["O", 0.2108, 0.9542, 0.5116], ["O", 0.2254, 0.6553, 0.881], ["O", 0.137, 0.2914, 0.7849], ["Ta", 0.655, 0.1714, 0.9205], ["Ta", 0.2018, 0.4905, 0.8943], ["O", 0.0301, 0.4984, 0.8717], ["Zr", 0.8829, 0.4212, 0.7135], ["Ta", 0.6476, 0.1614, 0.5312], ["O", 0.4685, 0.3256, 0.8164], ["O", 0.1823, 0.5082, 0.5569], ["O", 0.304, 0.6842, 0.4964], ["O", 0.6904, 0.7548, 0.7655], ["O", 0.5774, 0.1563, 0.5927], ["O", 0.7449, 0.2799, 0.4953], ["O", 0.9764, 0.2829, 0.849], ["O", 0.3051, 0.5086, 0.7031], ["O", 0.5941, 0.9509, 0.7994], ["O", 0.1905, 0.072, 0.9619], ["Ta", 0.4366, 0.2938, 0.8726], ["O", 0.7892, 0.0867, 0.6342], ["Ta", 0.7242, 0.5807, 0.8428], ["O", 0.7022, 0.2335, 0.8041], ["O", 0.7606, 0.8441, 0.5856], ["O", 0.5845, 0.5887, 0.8799], ["Ta", 0.1905, 0.3935, 0.6878], ["O", 0.2132, 0.3411, 0.49], ["O", 0.1211, 0.0538, 0.8637], ["O", 0.3555, 0.3368, 0.6543], ["Ta", 0.41, 0.1023, 0.5842], ["O", 0.878, 0.6385, 0.8171], ["O", 0.4086, 0.9352, 0.5733], ["Ta", 0.467, 0.4845, 0.6727], ["O", 0.242, 0.2441, 0.7149], ["O", 0.5702, 0.3537, 0.908], ["O", 0.9948, 0.2243, 0.5441], ["O", 0.4372, 0.6731, 0.946], ["O", 0.2242, 0.4193, 0.8404], ["O", 0.929, 0.1566, 0.7749], ["O", 0.7902, 0.2323, 0.8881], ["O", 0.9458, 0.7342, 0.5369], ["Zr", 0.4209, 0.1902, 0.6948], ["O", 0.8717, 0.3935, 0.9712], ["Ta", 0.0626, 0.4252, 0.8141], ["O", 0.7313, 0.8521, 0.6742], ["O", 0.9696, 0.9553, 0.5845], ["O", 0.3641, 0.0434, 0.8219], ["O", 0.1853, 0.0352, 0.5919], ["Ta", 0.8281, 0.9287, 0.6303], ["Ta", 0.743, 0.8733, 0.812], ["O", 0.3923, 0.4519, 0.5455], ["O", 0.2846, 0.8746, 0.8858], ["O", 0.5123, 0.8756, 0.7259], ["Ta", 0.4485, 0.9965, 0.7724], ["O", 0.5287, 0.1446, 0.8828], ["O", 0.3984, 0.094, 0.643], ["O", 0.4873, 0.3704, 0.7236], ["O", 0.3445, 0.8597, 0.9761], ["Ta", 0.9957, 0.6787, 0.6872], ["O", 0.1418, 0.571, 0.4622], ["Ta", 0.2639, 0.7499, 0.93], ["O", 0.824, 0.3338, 0.6596], ["Ta", 0.082, 0.1743, 0.7471], ["Ta", 0.8433, 0.1798, 0.8271], ["O", 0.3069, 0.2449, 0.5787], ["Ta", 0.1213, 0.8986, 0.6185], ["Zr", 0.9271, 0.3675, 0.908], ["O", 0.1056, 0.1289, 0.4685], ["O", 0.0972, 0.0474, 0.7023], ["O", 0.4043, 0.4571, 0.462], ["O", 0.6519, 0.5393, 0.9652], ["O", 0.34, 0.0288, 0.7207], ["O", 0.9153, 0.4787, 0.5641], ["O", 0.8817, 0.8703, 0.9728], ["O", 0.9982, 0.6381, 0.6302], ["O", 0.7146, 0.7626, 0.8532], ["O", 0.0988, 0.5807, 0.79], ["Ta", 0.2223, 0.9482, 0.8362], ["O", 0.5895, 0.4004, 0.6421], ["O", 0.9303, 0.4157, 0.7753], ["Zr", 0.0854, 0.0652, 0.5343], ["O", 0.3772, 0.4525, 0.8968], ["O", 0.3008, 0.8721, 0.7758], ["O", 0.1042, 0.817, 0.8288], ["O", 0.6458, 0.4869, 0.8011], ["O", 0.8916, 0.8575, 0.7836], ["O", 0.9735, 0.8558, 0.6572], ["Zr", 0.1389, 0.163, 0.9153], ["Ta", 0.5938, 0.3395, 0.7712], ["O", 0.7579, 0.8161, 0.4866], ["O", 0.7232, 0.3691, 0.7351], ["O", 0.6201, 0.616, 0.4589], ["O", 0.6016, 0.1878, 0.6777], ["O", 0.9394, 0.4062, 0.4808], ["O", 0.7426, 0.0293, 0.5361], ["O", 0.5535, 0.6252, 0.6933], ["O", 0.7988, 0.4794, 0.8793], ["O", 0.7046, 0.0231, 0.9395], ["O", 0.2983, 0.2214, 0.8919], ["O", 0.224, 0.5695, 0.9531], ["O", 0.851, 0.6203, 0.7054], ["Ta", 0.285, 0.4897, 0.4995], ["O", 0.2085, 0.8563, 0.6697], ["Zr", 0.0359, 0.6114, 0.5704], ["Ta", 0.6932, 0.2555, 0.6353], ["Ta", 0.2003, 0.9284, 0.7261], ["O", 0.4205, 0.4153, 0.9784], ["O", 0.1431, 0.0294, 0.7777], ["O", 0.6136, 0.2203, 0.9741], ["O", 0.0661, 0.5298, 0.7014], ["Ta", 0.8837, 0.3423, 0.5316], ["O", 0.1185, 0.3599, 0.925], ["Ta", 0.6282, 0.7689, 0.7122], ["O", 0.3891, 0.5392, 0.6231], ["O", 0.9601, 0.9689, 0.4986], ["O", 0.973, 0.2018, 0.9416]]}, "definitions": "The barrier for holes is the channel's valence edge less the insulator's, and that for electrons is the insulator's conduction edge less the channel's. By our own rule, the glass's valence edge passes over one filled level for every 20 anions, which in oxides usually puts it 0.2 to 0.7 eV under the highest, and with nitrogen can put it further. Its conduction edge passes over up to as many empty levels that are spread over fewer than ten atoms.", "run_times": ["r²SCAN and HSE06 on the channel's crystal in our DFT code (8 atoms): 49 s on 16 vCPUs (AMD EPYC).", "melt, quench and vibrations of the glass with PET-MAD, 6 runs (102 atoms): 1,715 to 2,335 s each on 4 vCPUs (AMD EPYC).", "r²SCAN relaxation of the glass in our DFT code, 6 runs (102 atoms): 155 to 706 s each on 16 vCPUs (AMD EPYC, Intel Xeon).", "levels of the glass in our DFT code, once with HSE06 and twice with dielectric-dependent PBE0, 6 runs (102 atoms): 249 to 494 s each on 16 vCPUs (AMD EPYC, Intel Xeon).", "melt and quench of the insulator on the channel with PET-MAD, 10 runs (219 atoms): 497 to 1,526 s each on 16 vCPUs (AMD EPYC, Intel Xeon).", "r²SCAN relaxation of the stack in our DFT code, 10 runs (219 atoms): 157 to 422 s each on 16 vCPUs (AMD EPYC, Intel Xeon)."]}